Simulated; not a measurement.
{"formula": "FePaF6", "space_group": "Immm", "property": "Bader charges", "method": {"name": "r²SCAN+U (U = 2.5 eV on Fe), with Bader's analysis of the density", "program": "our DFT code", "known_error": "In our tests on over 100 crystals, our DFT code's and VASP's mean charges of an element differed by 0.01 e in the median, and by about 0.3 e at most, in perchlorates, where our DFT code's match a calculation with all the electrons."}, "notes": ["A Bader charge is not an oxidation state: in a salt it's usually smaller, and in an alloy it also counts how the atoms share the space.", "Our own script averages the atoms' charges, and gives any maximum of the density on a bond between two like atoms of a non-metal or metalloid to those atoms.", "The values leave out spin–orbit coupling.", "The remaining notes are on the crystal's structure and ground state.", "Few compounds of Pa have been made, so a missing competing phase is likelier than usual.", "A partly filled 5f shell has several states in r²SCAN, and a calculation can end in one that is up to 0.1 eV per atom above the lowest, with another gap and another ranking of the magnetic orders.", "r²SCAN puts the filled 5f levels of protactinium too high and the empty ones too low, so the real gap may be much wider than r²SCAN's, as it was by 1.5 to 2 eV in our tests of three dioxides.", "With spin–orbit coupling a gap in r²SCAN+U is usually too narrow, so it needn't be nearer the real one than the gap without.", "r²SCAN+U can choose the wrong magnetic order, or give one to a crystal that really has none.", "With a U, an order of the d orbitals can distort a crystal far more than it really does."], "caution": "The crystal's structure or ground state is in some doubt; see the notes after the results.", "structure": {"cell": {"a": 5.952, "b": 6.096, "c": 8.567}, "sites": [["Fe", "2a", 0, 0, 0], ["Pa", "2c", 0.5, 0.5, 0], ["F", "4i", 0, 0, 0.2444], ["F", "8n", 0.2381, 0.2439, 0]], "relaxed_in": "r²SCAN+U (U = 2.5 eV on Fe)", "starting_structure": "a guess, made by putting other elements into a known structure and scaling its cell"}, "values": {"mean_charges_e": {"Fe": 1.65, "Pa": 2.93, "F": -0.76}, "mean_basin_volumes_Å3": {"Fe": 9.7, "Pa": 18.4, "F": 17.2}}, "ground_state": {"method": "r²SCAN+U", "program": "our DFT code", "energy_above_hull_meV_per_atom": 65, "magnetic_order": "ferromagnetic"}, "notes_on_the_results": {"notes": ["The basins leave out 16% of the cell, where the density is under 0.001 electrons per bohr³.", "The remaining notes are on the crystal's structure and ground state.", "The crystal's relaxation began in space group Fm-3m with 8 atoms in the primitive cell, and didn't keep that symmetry.", "The lowest calculated mixture of competing phases rests on the fitted energy of Fe, with which that metal's compounds are usually off by 0.1 eV for each of its atoms, and seldom by over 0.3. Alloys and other metal-rich compounds of Fe are left out in r²SCAN+U, and one of them might lower the mixture.", "The ground state's moments on protactinium are the spins alone, without the orbital moments that spin–orbit coupling brings. The real moments on protactinium, and their order, may be quite different, or they may vanish."]}, "run_times": {"this_property": ["Our DFT code, r²SCAN+U single point with Bader charges (8 atoms, 288 k-points, spin-polarised): 79 s on 4 vCPUs (Intel Xeon)."]}}